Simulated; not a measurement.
{"formula": "CsBa2Cr2F11", "space_group": "I4/mmm", "property": "magnetic ground state among collinear orders", "method": {"name": "r²SCAN+U (U = 1 eV on Cr)", "program": "dft", "known_error": "On oxides and halides with a U in our tests, it told rightly whether a magnet has a net moment or is an antiferromagnet in 158 of 184, missed measured ordered moments by 0.3 μB on average, and gave an order to 10 of 11 that really have none. Its competing phases and elements may have used one too. Put on one zero, their energies agreed within 0.13 meV per atom in nine of ten, but about one magnetic run in fifty ended in another state."}, "notes": ["The moments are spins alone, and a site's is that within a sphere whose radius is about 0.4 of its atom's shortest bond.", "In our tests on five chlorides and bromides, the gap in r²SCAN with a U was up to 1.5 eV too narrow. We have tested no fluoride, whose gap may be several eV too narrow."], "caution": "Some of these results are doubtful; see the notes after them.", "structure": {"cell": {"a": 6.022, "c": 15.205}, "sites": [["Cs", "2a", 0, 0, 0], ["Ba", "4d", 0, 0.5, 0.25], ["Cr", "4e", 0, 0, 0.3736], ["F", "2b", 0, 0, 0.5], ["F", "4e", 0, 0, 0.2486], ["F", "16m", 0.2238, 0.2238, 0.3654]], "relaxed_in": "r²SCAN+U (U = 1 eV on Cr)", "starting_structure": "a measured one from the Crystallography Open Database"}, "values": {"magnetic_order": "antiferromagnetic", "kind_of_order_is_decided_in_this_method": true, "net_moment_μB_per_formula_unit": 0.0, "site_moments_μB": {"Cr": [2.39, -2.39]}, "list_of_orders": [{"order": "the ground state's order (spins opposed in all of the Cr–Cr pairs at 3.84 Å, all at 5.68 Å and none at 6.02 Å)", "energy_meV_per_magnetic_atom": -10.4}, {"order": "spins opposed in all of the Cr–Cr pairs at 3.84 Å, half at 5.68 Å and all at 6.02 Å", "energy_meV_per_magnetic_atom": -10.4}, {"order": "spins opposed in all of the Cr–Cr pairs at 3.84 Å, half at 5.68 Å and half at 6.02 Å", "energy_meV_per_magnetic_atom": -10.4}, {"order": "spins opposed in all of the Cr–Cr pairs at 3.84 Å, none at 5.68 Å and none at 6.02 Å", "energy_meV_per_magnetic_atom": -10.3}, {"order": "parallel spins", "energy_meV_per_magnetic_atom": 0}]}, "ground_state": {"method": "r²SCAN+U", "program": "dft", "energy_above_hull_meV_per_atom": 0}, "notes_on_the_results": {"notes": ["By their coarse meshes of k-points, the list's energies can be several meV off.", "Spins are opposed in all of the Cr–Cr pairs at 3.84 Å. The spins form alternating (001) layers, 3.8 Å apart. The pairs that F bridges at over 140° are Cr–F–Cr at 3.84 Å (180°), all opposed.", "This is the lowest state found from nine collinear starts. The list's distances and energies, per Cr, are from rougher runs with fewer k-points, on the structure relaxed from parallel spins. With the full k-points, and relaxed only where that promised a gain, this state lies 10.4 meV per Cr below parallel spins. Relaxing this order promised next to no gain, so its structure is the one to which the parallel start relaxed. The list leaves out further states, from −0.1 up."]}}